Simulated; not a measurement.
{"formula": "Mg9AgIn2", "space_group": "P4/mmm", "property": "Bader charges", "method": {"name": "r²SCAN, with Bader's analysis of the density", "program": "our DFT code", "known_error": "In our tests on over 100 crystals, our DFT code's and VASP's mean charges of an element differed by 0.01 e in the median, and by about 0.3 e at most, in perchlorates, where our DFT code's match a calculation with all the electrons."}, "notes": ["Sites are numbered by element in the order of the structure's list, and are given only where an element's atoms differ by 0.05 e or more.", "A Bader charge is not an oxidation state: in a salt it's usually smaller, and in an alloy it also counts how the atoms share the space.", "Our own script averages the atoms' charges, and gives any maximum of the density on a bond between two like atoms of a non-metal or metalloid to those atoms.", "Electrons between the atoms, as in an electride, count as an atom's unless the density has a maximum there."], "structure": {"cell": {"a": 4.419, "c": 13.175}, "sites": [["Mg", "1a", 0, 0, 0], ["Mg", "2e", 0, 0.5, 0.5], ["Mg", "2g", 0, 0, 0.3285], ["Mg", "4i", 0, 0.5, 0.158], ["Ag", "1c", 0.5, 0.5, 0], ["In", "2h", 0.5, 0.5, 0.3291]], "relaxed_in": "r²SCAN", "starting_structure": "a calculated one from the Alexandria database"}, "values": {"mean_charges_e": {"Mg": 1.14, "Ag": -3.64, "In": -3.33}, "charges_of_unlike_sites_e": {"Mg1": 0.94, "Mg2": 1.1, "Mg3": 1.2, "Mg4": 1.19}, "mean_basin_volumes_Å3": {"Mg": 10.6, "Ag": 52.2, "In": 54.8}}, "ground_state": {"method": "r²SCAN", "program": "our DFT code", "energy_above_hull_meV_per_atom": 24, "magnetic_order": "none"}, "run_times": {"this_property": ["Our DFT code, r²SCAN single point with Bader charges (12 atoms, 384 k-points): 34 s on 4 vCPUs (AMD EPYC)."]}}